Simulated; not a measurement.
{"formula": "Ag2InGaTe4", "space_group": "I-4", "property": "point defect", "of": {"defect": "Ag vacancy", "site": ["Ag", "2a", 0, 0, 0]}, "method": {"name": "DD-RSH-CAM supercell at one k-point, with the atoms held where r²SCAN+rVV10 left them after a search in PBEsol, and corrected for its size", "program": "VASP 6.6.1, with our DFT code for the band gap and the permittivities, and pydefect 0.10.1 for the correction", "known_error": "This sort of defect wasn't checked systematically, but donors' levels deeper than 0.1 eV were 0.4 eV from measured ones on average, and anion vacancies' 0.2 eV."}, "notes": ["Charges from +1 to −1 were calculated, in a supercell of 48 atoms whose images lie 11.9 Å apart. There, at one mean-value k-point, away from Γ, VASP relaxed seven defect structures with PBEsol, and then, with r²SCAN+rVV10, the best at each charge that the defect held. A relaxation stops, often at its first step in the second functional, once it is predicted to gain under 4 meV more in the first or 8 meV in the second, and that gain is counted. One that runs out of steps may have up to 50 meV left. The size correction (after Kumagai and Oba) uses a static permittivity of 11.9 to 12.5 by axis. Of two sites it is on the one that is lowest at a charge of −1, by 0.00 eV in PBEsol. Its other charges were started only there, and on another site its levels may differ.", "A shallow level's depth isn't the hybrid's own, since the model takes its mass and permittivity from the study in r²SCAN.", "The remaining notes are on the crystal's structure and ground state.", "r²SCAN+rVV10 puts Cu's and Ag's filled d levels too high, so such a compound's gap is typically 0.6 to 1.1 eV too narrow, and can close.", "With spin–orbit coupling a gap in r²SCAN+rVV10 is usually too narrow, so it needn't be nearer the real one than the gap without."], "caution": "Some of these results are doubtful; see the notes after them.", "structure": {"cell": {"a": 6.398, "c": 12.418}, "sites": [["Ag", "2a", 0, 0, 0], ["Ag", "2c", 0, 0.5, 0.25], ["In", "2b", 0, 0, 0.5], ["Ga", "2d", 0, 0.5, 0.75], ["Te", "8g", 0.2373, 0.2573, 0.8697]], "relaxed_in": "r²SCAN+rVV10", "starting_structure": "a calculated one from the Materials Project"}, "values": {"host_band_gap_eV": 1.41, "stable_charges": [0, -1], "transition_levels": [{"charges": "0/-1", "above_valence_band_eV": 0.04, "below_conduction_band_eV": 1.37, "kind": "shallow acceptor"}]}, "ground_state": {"method": "r²SCAN+rVV10", "program": "our DFT code", "energy_above_hull_meV_per_atom": 2, "magnetic_order": "none"}, "notes_on_the_results": {"notes": ["VASP then ran DD-RSH-CAM on two of the defect's structures and on the perfect cell, with the atoms held. Those are the states that were stable in r²SCAN or might become so, and the hybrid hasn't tested any other charge. The valence-band top is the perfect cell's highest level, moved by r²SCAN's step from its k-point to the true top, and the gap of 1.4 eV is DD-RSH-CAM's by our DFT code. These values leave out spin–orbit coupling, which narrows the ground state's gap by 0.19 eV. DD-RSH-CAM's share of exact exchange falls from 100% at short range to 10% at long range, which is the inverse of the crystal's electronic permittivity, and is half way between at 0.4 Å.", "As the Fermi level rises through the gap, the defect's charge goes from 0 to −1. (0/−1) is shallow: no deeper state of its hole was found, and a hydrogen-like model with a calculated band mass of 0.44 free-electron masses binds it by roughly 0.041 eV. No positive state was found to be stable in the gap.", "Counting from the valence-band top, the study from r²SCAN+rVV10's energies, in HSE06's gap of 1.1 eV, has (0/−1) shallow, about 0.041 eV from the valence-band top by a hydrogen-like model.", "At a charge of −1, its 4 nearest Te (at first 2.76 Å away) move about 0.25 Å inwards.", "In DD-RSH-CAM some of the charge is in a band at a charge of 0, so that state is left out.", "These further numbers aren't settled. A state at a charge of 0 isn't counted, since some of the charge is in a band. If it is counted, then by DD-RSH-CAM's own states, at 0 and −1, (0/−1) lies 0.04 eV above the valence-band top. The energy of so spread a hole depends on the cell. At its one k-point, the perfect crystal's highest filled level lies 0.22 eV below the valence-band top, and the hole gains up to 0.16 eV by exchange with itself."]}, "run_times": {"this_property": ["Our DFT code, r²SCAN DFPT permittivity and Born charges with their ground state (8 atoms, 144 k-points, further k-points of its own for the field's response): 73 s on 16 vCPUs (AMD EPYC).", "Our DFT code, RPA@r²SCAN dielectric matrix at one q-point with its ground state (8 atoms, 4 k-points, 1,060 empty bands, 150 eV screening cutoff): 29 s on 16 vCPUs (AMD EPYC).", "Our DFT code, DD-RSH-CAM single point (8 atoms, 75 k-points): 97 s on 16 vCPUs (AMD EPYC).", "Our DFT code, r²SCAN single point, 2 runs (8 atoms): 10 s (36 k-points) and 18 s (144 k-points) on 4 vCPUs (AMD EPYC).", "Our DFT code, r²SCAN single point with band energies, 3 runs (8 atoms): from 9 s (75 k-points, bands at 4 k-points) to 27 s (5×5×5 k-mesh, bands at 80 k-points) on 4 vCPUs (AMD EPYC), summing to 49 s.", "Our DFT code, HSE06 single point, 2 runs (8 atoms, 75 k-points): 35 to 38 s each on 16 vCPUs (AMD EPYC).", "Our DFT code, r²SCAN DFPT Γ-point phonons, permittivity and Born charges with their ground state (8 atoms, 144 k-points, further k-points of its own for the field's response): 1.9 min on 16 vCPUs (AMD EPYC).", "pydefect, finite-size charge corrections, 7 runs: 2 to 4 s each on 4 vCPUs (AMD EPYC), summing to 18 s.", "Its runs, timed or not, include those on the perfect crystal, and the semilocal search for the defect's structures."]}}